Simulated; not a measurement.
{"formula": "BaBe(PO4)F", "space_group": "Cc", "property": "Bader charges", "method": {"name": "r²SCAN, with Bader's analysis of the density", "program": "our DFT code", "known_error": "In our tests on over 100 crystals, our DFT code's and VASP's mean charges of an element differed by 0.01 e in the median, and by about 0.3 e at most, in perchlorates, where our DFT code's match a calculation with all the electrons."}, "notes": ["Sites are numbered by element in the order of the structure's list, and are given only where an element's atoms differ by 0.05 e or more.", "A Bader charge is not an oxidation state: in a salt it's usually smaller, and in an alloy it also counts how the atoms share the space.", "Our own script averages the atoms' charges, and gives any maximum of the density on a bond between two like atoms of a non-metal or metalloid to those atoms.", "The remaining notes are on the crystal's structure and ground state.", "The gap in r²SCAN is typically 20 to 30% too narrow, by our tests."], "structure": {"cell": {"a": 6.888, "b": 6.891, "c": 9.053, "beta": 111.98}, "sites": [["Ba", "4a", 0, 0.1255, 0], ["Be", "4a", 0.0933, 0.3831, 0.6643], ["P", "4a", 0.4303, 0.1362, 0.8349], ["O", "4a", 0.0075, 0.4354, 0.8029], ["O", "4a", 0.0871, 0.2067, 0.3406], ["O", "4a", 0.2148, 0.1767, 0.7023], ["O", "4a", 0.3985, 0.1256, 0.9951], ["F", "4a", 0.2468, 0.4558, 0.153]], "relaxed_in": "r²SCAN", "starting_structure": "a measured one from the Crystallography Open Database"}, "values": {"mean_charges_e": {"Ba": 1.73, "Be": 1.77, "P": 3.88, "O": -1.62, "F": -0.9}, "charges_of_unlike_sites_e": {"O1": -1.63, "O2": -1.57, "O3": -1.63, "O4": -1.63}, "mean_basin_volumes_Å3": {"Ba": 23.8, "Be": 1.3, "P": 2.7, "O": 14.5, "F": 13.8}}, "ground_state": {"method": "r²SCAN", "program": "our DFT code", "energy_above_hull_meV_per_atom": 0, "magnetic_order": "none"}, "notes_on_the_results": {"notes": ["The remaining notes are on the crystal's structure and ground state.", "The crystal's relaxation began in space group P1 with 16 atoms in the primitive cell, and ended within 0.03 Å of the higher symmetry of space group Cc."]}, "run_times": {"this_property": ["Our DFT code, r²SCAN single point with Bader charges (16 atoms, 224 k-points): 18 s on 16 vCPUs (AMD EPYC)."]}}